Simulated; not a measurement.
{"formula": "Mg2CdSe3", "space_group": "Cc", "property": "large polarons", "method": {"name": "r²SCAN+rVV10, by Fröhlich's model and Feynman's solution of it, from the band masses, the Born charges and the vibrations at Γ, with the response to a field in r²SCAN", "program": "dft", "known_error": "In our tests on six simple semiconductors and halides, the electrons' coupling lay within 20% of the value that follows from measurements in five (listed by Devreese, arXiv:cond-mat/0004497) and was half of it in CuCl (whose measured phonon we took from memory), and holes, edges of d or f bands and compounds of Pb, Bi or Po weren't tested."}, "notes": ["Spin–orbit coupling is left out. Where an edge is made of the levels of Se, other than s levels, it can change that carrier's mass severalfold, and the other values change with the mass.", "Masses are in electron masses, at the polar phonons' energy from each band edge, and α is the Fröhlich coupling. The model leaves out short-range forces, which can trap a carrier whatever its α.", "The remaining notes are on the crystal's structure and ground state.", "The gap in r²SCAN+rVV10 is typically 20 to 30% too narrow, by our tests."], "values": {"electron_frohlich_coupling": 0.664, "electron_polaron_binding_meV": 22, "electron_polaron_mass_m_e": 0.22, "hole_frohlich_coupling": 1.73, "hole_polaron_binding_meV": 59, "hole_polaron_mass_m_e": null, "mean_longitudinal_polar_phonon_meV": 33}, "structure": {"cell": {"a": 7.326, "b": 12.69, "c": 7.331, "beta": 109.49}, "sites": [["Mg", "4a", 0, 0.0829, 0], ["Mg", "4a", 0.002, 0.2487, 0.5], ["Cd", "4a", 0.0019, 0.4151, 0.001], ["Se", "4a", 0.3708, 0.0875, 0.1184], ["Se", "4a", 0.3732, 0.2551, 0.6288], ["Se", "4a", 0.3851, 0.4168, 0.1291]], "relaxed_in": "r²SCAN+rVV10", "starting_structure": "a calculated one from the Alexandria database"}, "ground_state": {"method": "r²SCAN+rVV10", "program": "dft", "energy_above_hull_meV_per_atom": 17, "magnetic_order": "none"}, "notes_on_the_results": {"notes": ["ε∞ is 4.83 and ε₀ is 7.50, and 1/ε∞ − 1/ε₀, as a mean over directions, is 0.0736. The longitudinal polar modes that screen most lie between 23 and 41 meV.", "Electrons, at Γ: the conductivity mass is 0.20, and α uses ⟨√m⟩² = 0.19. Summed over the polar modes, α is 0.66, and with a mean phonon of 33 meV the length √(ħ/2mω) is 24.4 Å. The polaron is bound by 22.3 meV, and its mass is 0.22.", "Holes, at Γ: the conductivity mass is 1.1, and α uses ⟨√m⟩² = 1.3, over 3 bands. Summed over the polar modes, α is 1.73, and with a mean phonon of 33 meV the length √(ħ/2mω) is 9.3 Å. The polaron is bound by 59.1 meV, and its mass is 1.5. With the band's anisotropy, the coupling adds to the polaron's mass, to first order, as α = 1.91 would in a round band. The bands' mixing, which is left out, would make the polaron heavier. By direction and band, the masses run from about 0.19 to 9.3 or more, so one mass stands for them only roughly. The band is no ellipsoid, and by a rough estimate its warping could change the polaron's mass by over a fifth. So the polaron's mass counts as no value.", "Each band within 0.12 eV of an edge is calculated out to 0.4 Å⁻¹ from it, and interpolated smoothly between the calculated directions. The conductivity mass is from the carriers' mean squared speed in those bands, by Boltzmann's weights. Their kT is set to two fifths of the phonons' energy, so that a parabolic band's current would be carried at that energy.", "For the coupling and the range of masses, a band is taken as a parabola in each direction, which understates α and the polaron's mass where it flattens further out. Where it doesn't reach the phonons' energy, the parabola is fitted where it comes nearest to that, and is rough. In the coupling, a split-off band counts by its Boltzmann factor at 300 K, or is left out if it's over 0.04 eV away and flat in some direction. A polaron's mass is the conductivity mass times the factor that Feynman's whole solution gives for the ellipsoid that best fits its band."]}, "run_times": {"this_property": ["r²SCAN+rVV10 finite-difference Γ-point phonons with their ground state (12 atoms, 60 k-points): 9.2 min on 16 vCPUs (AMD EPYC).", "r²SCAN DFPT permittivity and Born charges with their ground state (12 atoms, 60 k-points, 504-point k-mesh for the field's response in a reduced basis): 8.2 min on 16 vCPUs (AMD EPYC).", "r²SCAN+rVV10 single point with band energies (12 atoms, 36 k-points, bands at 105 k-points): 77 s on 16 vCPUs (Intel Xeon).", "r²SCAN+rVV10 single point with band energies, 4 runs (12 atoms, 36 k-points): from 25 s (bands at 8 k-points) to 5.0 min (bands at 169 k-points) on 4 vCPUs, summing to 6.9 min.", "Together these used 5.4 vCPU-hours."]}}